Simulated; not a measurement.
{"formula": "K3AuSn4", "space_group": "Pmmn", "property": "effective masses", "method": {"name": "r²SCAN without spin–orbit coupling or phonons, as the bare bands' conductivity masses, averaged over each edge's carriers at 300 K", "program": "The DFT code and BoltzTraP2 26.3.1", "known_error": "In our tests against HSE06 with spin–orbit coupling, r²SCAN's mean masses were 8% off for the electrons of 12 semiconductors and 13% off for the holes of nine, which were mostly too light."}, "notes": ["A carrier's mass is the harmonic mean over directions.", "The distance to the next band is the least at one k-point, among the states within 0.1 eV of the edge.", "Spin–orbit coupling splits a degenerate valence top, and can make the holes' density-of-states mass lighter.", "Values are capped at 50 mₑ. A heavier mass is only rough, and the interpolation's noise can make it far too light.", "Coordinates of k are in the reciprocal axes of the conventional cell.", "The remaining notes are on the crystal's structure and ground state.", "In an intermetallic compound, boride, carbide or silicide of a transition metal, the gap in r²SCAN can be too wide as well as too narrow."], "structure": {"origin_choice": 2, "cell": {"a": 6.995, "b": 12.625, "c": 6.582}, "sites": [["K", "2a", 0.25, 0.25, 0.0616], ["K", "4e", 0.25, 0.005, 0.6698], ["Au", "2b", 0.25, 0.75, 0.8142], ["Sn", "4e", 0.25, 0.6268, 0.1665], ["Sn", "4f", 0.5257, 0.25, 0.5391]], "relaxed_in": "r²SCAN", "starting_structure": "a calculated one from the Materials Project"}, "values": {"electron_mass_mₑ": 0.36, "electron_masses_by_direction_mₑ": {"along a": 0.21, "along c": 0.37, "along b": 1.2}, "electron_density_of_states_mass_mₑ": 0.69, "effective_density_of_conduction_states_at_300_K_per_cm3": 1.4e+19, "conduction_bottom_at": "zone-boundary point k = (0.5, 0.5, 0)", "distance_to_the_next_conduction_band_eV": 0.0, "hole_mass_mₑ": 0.51, "hole_masses_by_direction_mₑ": {"along c": 0.28, "along a": 0.45, "along b": "over 50"}, "hole_density_of_states_mass_mₑ": 1.8, "effective_density_of_valence_states_at_300_K_per_cm3": 6e+19, "valence_top_at": "zone-boundary point k = (0.5, 0.5, 0.5)", "distance_to_the_next_valence_band_eV": 0.0}, "ground_state": {"method": "r²SCAN", "program": "dft", "energy_above_hull_meV_per_atom": 0, "magnetic_order": "none"}, "notes_on_the_results": {"notes": ["Two bands meet at the conduction bottom.", "Holes, whose edge lies at the zone-boundary point k = (0.5, 0.5, 0.5): 0.28 mₑ along c, 0.45 along a and 58 along b, with a harmonic mean of 0.51. Their density-of-states mass, with all bands and valleys, is 1.78 mₑ. Two bands meet at the edge."]}, "run_times": {"this_property": ["r²SCAN single point with band energies, 6 runs (16 atoms, 48 k-points): from 14 s (bands at 27 k-points) to 53 s (bands at 320 k-points) on 16 vCPUs (AMD EPYC), summing to 3.7 min.", "r²SCAN single point with band energies (16 atoms, 48 k-points, bands at 1 k-point): 24 s on 4 vCPUs (AMD EPYC).", "BoltzTraP2, band interpolation and Boltzmann transport (16 atoms, 8 bands, 646 irreducible k-points): 8 s on 4 vCPUs (Intel Xeon).", "Together these used 62 vCPU-minutes."]}}